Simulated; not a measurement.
{"formula": "ScCuAl5", "space_group": "P4/mmm", "property": "relaxed structure and formation energy", "method": {"name": "r²SCAN", "program": "dft", "known_error": "On alloys and other crystals with few anions or none in our tests, it missed measured formation enthalpies by 0.05 eV per atom and volumes by 1.5% on average. Its competing phases and elements may have used any of our builds. Put on one zero, their energies agreed within 0.13 meV per atom in nine of ten, but about one magnetic run in fifty ended in another state."}, "notes": ["A learned potential took the relaxation's first steps, and DFT finished it. No distortion of lower symmetry was looked for, except any that an order of spins or orbitals brings, so the crystal may be unstable against one.", "The hull is built from a list of measured and predicted phases of these elements, in the same method. Most of those were relaxed by a learned potential and then loosely by DFT, which in a few left the potential's cell as it was.", "In our tests the cohesive energies of 22 transition metals missed by 0.4 eV per atom on average, and a compound carries its elements' errors in proportion.", "The states at the Fermi level are averaged over about 0.1 eV.", "A label such as Al1 counts that element's sites, in the structure's order.", "The formation energy is relative to hcp Sc (ferromagnetic in r²SCAN, unlike the real metal; the moments lower that metal by about 40 meV per Sc atom), fcc Cu and fcc Al.", "Our list of phases has no other structure of this formula, so none was compared."], "values": {"formation_energy_eV_per_atom": -0.311, "energy_above_hull_meV_per_atom": 54, "cohesive_energy_eV_per_atom": 4.01, "band_gap_eV": 0.0, "states_at_fermi_level_per_eV_per_atom": 0.28, "unenhanced_sommerfeld_coefficient_mJ_per_K2_per_mol_of_atoms": 0.65, "density_g_per_cm3": 3.49, "volume_Å3_per_atom": 16.55, "magnetic_order": "none", "dimensions_of_bonding": 3, "is_polar": false, "nearest_neighbours_Å": {"Cu–Al": 2.49, "Al–Al": 2.74, "Sc–Al": 2.87}, "neighbours": {"Sc": "12 Al (8 at 2.87 and 4 at 2.94 Å)", "Cu": "8 Al at 2.49 Å [cube]", "Al1": "8 Al at 2.87 Å and 4 Sc at 2.94 Å [cuboctahedron]", "Al2": "2 Cu at 2.49 Å (113° apart), 7 Al (1 at 2.74, 2 at 2.87 and 4 at 2.94 Å) and 2 Sc at 2.87 Å"}, "shortest_distances_of_other_pairs_Å": {"Sc–Cu": 3.35}, "lowest_mixture_of_other_formulas": [{"formula": "ScAl3", "space_group": "Pm-3m", "share_of_atoms": 0.571, "formation_energy_eV_per_atom": -0.481, "structure_is_from": "the Materials Project"}, {"formula": "CuAl2", "space_group": "Fm-3m", "share_of_atoms": 0.429, "formation_energy_eV_per_atom": -0.211, "structure_is_from": "the Materials Project"}], "energy_above_that_mixture_meV_per_atom": 54}, "structure": {"cell": {"a": 4.159, "c": 6.697}, "sites": [["Sc", "1a", 0, 0, 0], ["Cu", "1b", 0, 0, 0.5], ["Al", "1c", 0.5, 0.5, 0], ["Al", "4i", 0, 0.5, 0.2953]], "relaxed_in": "r²SCAN", "before_relaxation": {"source": "a calculated one from the Alexandria database", "space_group": "P4/mmm", "cell": {"a": 4.207, "c": 6.689}, "sites": [["Sc", "1a", 0, 0, 0], ["Cu", "1b", 0, 0, 0.5], ["Al", "1c", 0.5, 0.5, 0], ["Al", "4i", 0, 0.5, 0.2951]]}}, "notes_on_the_results": {"notes": ["No lower state came from starting with parallel or opposed spins."]}, "run_times": {"relaxation_and_ground_state": ["The learned potential PET-MAD, first guess at the structure, which DFT may not use (7 atoms): 14 s on 4 vCPUs (AMD EPYC).", "r²SCAN single point, 10 runs: from 6 s (7 atoms, 294 k-points, light settings) to 20 s (14 atoms, 144 k-points, spin-polarised, light settings) on 4 vCPUs (AMD EPYC), summing to 1.9 min.", "r²SCAN relaxation (7 atoms, 384 k-points, 6 steps): 13 s on 4 vCPUs (AMD EPYC).", "r²SCAN relaxation (7 atoms, 720 k-points, 4 steps): 7 s on 16 vCPUs (AMD EPYC).", "r²SCAN single point with band energies (7 atoms, 384 k-points, bands at 186 k-points): 10 s on 4 vCPUs (AMD EPYC).", "Together these used 12 vCPU-minutes."]}}